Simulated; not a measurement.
{"formula": "U2H2BrCl3", "space_group": "P3m1", "property": "orbital make-up of the electronic states", "method": {"name": "r²SCAN+rVV10, with Löwdin's projections of the states", "program": "our DFT code", "known_error": "In our tests on 61 crystals, our DFT code and VASP agreed within 0.05 eV on a centre and 1 point on a share nine times in ten, but another choice of orbitals often changes a share by 10 to 60% of itself, and typically moves a centre by 0.1 eV, or by 0.3 for an early metal's d and 0.7 for a metal's p."}, "notes": ["Our DFT code projects the states on free atoms' orbitals, made orthogonal by Löwdin's method, and our own script averages over energy, so counts and shares are approximate.", "A shell's centre is the mean energy of the middle 80% of its filled states, over all its element's atoms, and its marks are the means around their 10% and 90% points. Its count includes its share of the bonds, so a formally empty shell has one too.", "Energies are from the valence-band top, and states are counted down to −12 eV, or −17 for U 6d, Br 4p and Cl 3p. A shell may have gaps between its marks, so its centre is a mean and needn't be a level. Weight in a distant band can pull a mark far out, and the centre too.", "In reality the 5f states of U are much changed by spin–orbit coupling and by correlation, which are left out, so their figures are only a rough guide.", "The shares of the highest filled and the lowest empty state are means over any states that are degenerate with them. Those within 0.3 eV can differ, since a flatter band nearby can outweigh that state.", "The rest of the states lies in shells that aren't named, such as most elements' outer s, or in no orbital, as between the atoms. Most metals' empty p shells aren't projected on, so their neighbours' counts and shares take in part of that weight.", "The d shell of U is wide enough to take in part of the neighbours' states, so its weight in the filled states can be too high.", "These states are calculated without spin–orbit coupling, which would split Br 4p.", "The remaining notes are on the crystal's structure and ground state.", "A partly filled 5f shell has several states in r²SCAN, and a calculation can end in one that is up to 0.1 eV per atom above the lowest, with another gap and another ranking of the magnetic orders.", "The ground state's moments on uranium are the spins alone, without the orbital moments that spin–orbit coupling brings. The real moments on uranium, and their order, may be quite different, or they may vanish.", "r²SCAN puts the filled 5f levels of uranium too high and the empty ones too low, so the real gap may be much wider than r²SCAN's, as it was by 1.5 to 2 eV in our tests of three dioxides.", "With spin–orbit coupling a gap in r²SCAN+rVV10 is usually too narrow, so it needn't be nearer the real one than the gap without.", "r²SCAN+rVV10 can choose the wrong magnetic order, or give one to a crystal that really has none."], "caution": "The crystal's structure or ground state is in some doubt; see the notes after the results.", "structure": {"cell": {"a": 3.927, "c": 13.188}, "sites": [["U", "1a", 0, 0, 0], ["U", "1a", 0, 0, 0.4879], ["H", "1b", "1/3", "2/3", 0.4878], ["H", "1c", "2/3", "1/3", 0.9982], ["Br", "1b", "1/3", "2/3", 0.8497], ["Cl", "1b", "1/3", "2/3", 0.1349], ["Cl", "1c", "2/3", "1/3", 0.3524], ["Cl", "1c", "2/3", "1/3", 0.623]], "relaxed_in": "r²SCAN+rVV10", "starting_structure": "a calculated one from the Open Quantum Materials Database"}, "values": {"filled_shells": {"U 6d": {"electrons_per_atom": 1.7, "centre_eV": -5.2, "lower_mark_eV": null, "upper_mark_eV": -3.1}, "U 5f": {"electrons_per_atom": 3.2, "centre_eV": -0.36, "lower_mark_eV": -2.8, "upper_mark_eV": -0.1}, "H 1s": {"electrons_per_atom": 1.1, "centre_eV": -4.52, "lower_mark_eV": -6.7, "upper_mark_eV": -3.7}, "Br 4p": {"electrons_per_atom": 5.2, "centre_eV": -4.47, "lower_mark_eV": -5.8, "upper_mark_eV": -3.8}, "Cl 3p": {"electrons_per_atom": 5.3, "centre_eV": -5.36, "lower_mark_eV": -6.4, "upper_mark_eV": -4.4}}, "shares_within_0.3_eV_of_the_valence_band_top_percent": {"U 5f": 93, "U 6d": 3, "Cl 3p": 2, "Br 4p": 1, "the rest": 1}, "shares_within_0.3_eV_of_the_conduction_band_bottom_percent": {"U 5f": 81, "U 6d": 13, "Cl 3p": 2, "Br 4p": 1, "the rest": 3}, "shares_of_the_highest_filled_state_percent": {"U 5f": 91, "U 6d": 4, "Br 4p": 2, "Cl 3p": 1, "H 1s": 1, "the rest": 1}, "shares_of_the_lowest_empty_state_percent": {"U 5f": 78, "U 6d": 14, "Cl 3p": 2, "Br 4p": 1, "the rest": 4}}, "ground_state": {"method": "r²SCAN+rVV10", "program": "our DFT code", "energy_above_hull_meV_per_atom": 15, "magnetic_order": "antiferromagnetic"}, "notes_on_the_results": {"notes": ["Part of U 6d lies far down, among the s bands, which pull its lower mark down to −8.3 eV, so that isn't given as a value.", "The remaining notes are on the crystal's structure and ground state.", "In its magnetic order, a distortion shifts atoms by up to 0.01 Å, which is averaged out in the structure that is given."]}, "run_times": {"this_property": ["Our DFT code, r²SCAN+rVV10 single point with density of states (32 atoms, 48 k-points, 280-point k-mesh for the density of states, spin-polarised): 46 min on 16 vCPUs (Intel Xeon)."]}}